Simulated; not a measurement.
{"property": "capture of carriers at a defect's level", "host": "4H-SiC", "formula": "SiC", "space_group": "P6_3mc", "defect": "As on a site of Si next to an interstitial N", "symbol": "As_Si–N_i", "level": "(+1/0)", "lies_on": "the quasi-cubic site of Si", "series": ["Capture at the levels of As_Si–N_i in 4H-SiC", "Capture at the (+1/0) level of As_Si in 4H-SiC, alone and with a neighbouring defect", "Capture at the (+1/0) level of N_i in 4H-SiC, alone and with a neighbouring defect"], "method": "Every value is calculated by DFT, and not measured, in our plane-wave PAW DFT code. Each is under its method's name: the screened hybrid HSE06; DD-r²SCAN, which is r²SCAN with a share of 1/ε∞ = 0.151 of unscreened exact exchange; the middle-range hybrid HISS; or plain r²SCAN, whose gap is too narrow. The cell has 160 sites, on r²SCAN's lattice, with a shifted 2×2×2 k-mesh and smooth cutoffs centred on 480 eV (HSE06 and HISS) and 510 eV (DD-r²SCAN and r²SCAN). Each charge's start came from a search of many sites, shapes and spins in r²SCAN and HSE06, on an earlier build. HSE06 relaxed those starts. To find two states that a downhill path joins, one charge's structure is then given the other charge and relaxed. Each method relaxed both states at those spins, and followed each along the line through the minima, with closed shells kept unpolarised. Lower electronic states were searched for at both minima's structures, and not at the other points. The points take a looser SCF tolerance than the default, which moved a test's energy by under 0.2 meV. Where the carrier leaves its orbital on the defect, the difference of the two curves is extended as a straight line. Levels have Kumagai and Oba's correction (Phys. Rev. B 89, 195205), and count from that method's own band edges. The ions beyond the cell are added, as a second vibration that a point charge displaces, to the relaxation energies, Huang–Rhys factors, light, barriers and cross-sections. Cross-sections follow Alkauskas, Yan and Van de Walle (Phys. Rev. B 90, 075202), on each method's anharmonic curves. All take HSE06's electron–phonon coupling with the bands within 26 meV of the edge, uncorrected for the cell's charge, and a point charge's Sommerfeld factor at HSE06's harmonic mean mass. That analysis is by our own code. There is no spin–orbit coupling, dispersion term, vibrational entropy or narrowing of the gap by vibrations.", "lab_check": {"result": "This kind missed most of the marks that were set before it was compared with measurements. Only its levels passed. The figures are HSE06's, mostly for Si, Ge and GaN, and no gate oxide or silicon nitride was checked.", "levels": "Passed in HSE06 and DD-r²SCAN, and missed in the other two. 55 of 57 were found, and missed by 0.13 eV on average (10% of the gap), and by up to 0.67. DD-r²SCAN's missed by 0.13, HISS's by 0.18 and r²SCAN's by 0.28. Differences within a host missed by 0.14 eV, which is 90% of their mean size, though those over 0.2 eV had the right sign in 93% of pairs. The only three in oxides (Ga₂O₃ and ZnO) were all about 0.4 eV too shallow (34 to 71% of their depth). HSE06's gaps of GaN and AlN are 8% too narrow, and the other hybrids' 5 to 16% too wide. Oxides' gaps may be further off.", "relaxation_energies": "Missed. 20 were too large by 0.17 eV on average (53% of the measured mean), as an offset and not a factor, and the other hybrids' were larger still. In GaN about 0.07 eV of that comes from how the measured ones are defined. Changes within a host were good to 28%, and those over 0.1 eV had the right sign in 96% of pairs. Ten phonon energies were 37% too low, largely as they leave out the ions beyond the cell.", "light": "Missed. All 16 energies were too low, by 0.45 eV on average (17%; DD-r²SCAN's missed by 12% and HISS's by 11%) and by up to 1.3 in ZnO, though changes over 0.2 eV within a host all had the right sign. Ten widths in GaN were within 11% on average, but their order was unreliable.", "cross_sections": "Missed badly. 30 of 44 got a value. The 16 that release under three times their relaxation energy were off by a median factor of 10, and by up to 10⁵. The other 14 were off by a median factor of about 6,000, and by up to 10¹⁰ or more, nearly all too low, as were all 7 at attractive centres.", "barriers": "Missed. The cross-sections' own had a value for only 11, which missed by 0.02 eV on average, or as much as their size. Of the 16 classical barriers on the curves, 8 were under 0.1 eV, and the rest were 0.12 to 2.3 eV. So a high barrier or a small cross-section here doesn't show that the real capture is slow."}, "known_error": "A random sample, of 69 levels of 25 defects, was repeated in HSE06 in a cell about twice as large, at one k-point. In gaps over 2 eV the levels moved by 0.3% of the gap on average, the relaxation energies by 1.5% of their mean and the barriers by 5% of theirs. In narrower gaps those were 1.3%, 7% and 27%, the last mostly in a few cases. Cross-sections typically moved under twofold, but at worst by over 10⁵ (in Ge). By the later, fuller set of those repeats, about one in nine distances between the minima, and one in seven Huang–Rhys factors, moved by 10% or more. Searching 26 crossings in all coordinates changed their barriers by about 20% of their mean, and lowered 5 by over 0.1 eV. In a small cell, VASP's HSE06 repeated 172 sums of the two relaxation energies to 0.3% of their mean in the wider gaps, and to 0.5% in the narrower. In one more it ended in another electronic state, and was 55% higher. A barrier that rests on an extended curve is rough. Searching 61 defects again, with three times the random moves, found a lower state at 7 of their 183 stable charges (4%).", "definitions": "Q is the mass-weighted distance along the straight line from the higher charge's minimum (x = 0) to the lower's (x = 1). A charge's relaxation energy is its energy at the other's structure above its own minimum. Its phonon energy is from the cell's curvature along Q about that minimum, and its Huang–Rhys factor counts the phonons in its relaxation. A barrier on the curves is the least classical energy at which the two states meet, with the carrier at its band's edge. Tunnelling or a crossing off the line can make a real activation energy far lower, and a repulsive centre's field adds to it. Marcus's is (released − λ)²/4λ, for the mean relaxation energy λ, where the two are within twofold. A capture is inverted if it releases more than the final charge's relaxation energy. Light's energies are vertical ones, between the level and that band's edge. They're given where they lie in the gap and both charges keep the carrier on the defect, and don't show that it glows. A width is at half height, for a Gaussian. It takes one vibration along the line for all those in the cell, and so is narrower than they would give wherever soft and stiff ones both take part. A cross-section is for direct capture by many phonons alone, into one final structure, and is the coefficient over √(3kT/m), with the density-of-states mass. It leaves out capture through excited or hydrogen-like states, other vibrations, Auger capture and light, so a real one can be far larger. The carrier is taken to be in its band, though many oxides trap holes by themselves. A host's atom between the sites, with an empty site beside it, has sometimes just swung aside by about 1 Å, with its bonds whole. A small v is a vacancy.", "notes_with_values_in_HSE06_unless_they_name_another_method": ["Some of these results are doubtful; see the notes after them."], "band_gap_eV": {"HSE06": 3.14, "DD-r²SCAN": 3.5, "HISS": 3.68, "r²SCAN": 2.61}, "level_above_valence_band_eV": {"HSE06": 1.7, "DD-r²SCAN": 1.92, "HISS": 2.1, "r²SCAN": 1.36}, "distance_between_the_minima_u½Å": {"HSE06": 1.99, "DD-r²SCAN": 2.02, "HISS": 1.98, "r²SCAN": 2.02}, "longest_move_of_an_atom_Å": {"HSE06": 0.37, "DD-r²SCAN": 0.36, "HISS": 0.36, "r²SCAN": 0.37}, "part_of_each_relaxation_energy_from_ions_beyond_the_cell_eV": 0.09, "states": [{"charge": 1, "net_spin_μB": 1, "structure_in_HSE06": "One N lies 0.77 Å from a 4-fold site of C, with 1 C at 1.35 Å and 2 Si at 1.70 to 1.72 Å. One As lies on a 4-fold site of Si, with 4 C at 1.84 to 1.92 Å. Those two atoms are 2.66 Å apart. Of the host's other atoms, these have drawn apart: Si–C from 1.90 to 2.49 Å and C–Si from 1.88 to 2.51 Å.", "relaxation_energy_eV": {"HSE06": 0.93, "DD-r²SCAN": 1.0, "HISS": 1.05, "r²SCAN": 0.91}, "phonon_energy_meV": {"HSE06": 43, "DD-r²SCAN": 44, "HISS": 46, "r²SCAN": 43}, "Huang_Rhys_factor": {"HSE06": 20.0, "DD-r²SCAN": 21.0, "HISS": 22.0, "r²SCAN": 20.0}}, {"charge": 0, "net_spin_μB": 0, "structure_in_HSE06": "One N lies 0.80 Å from a 4-fold site of C, with 1 C at 1.40 Å and 2 Si at 1.66 to 1.68 Å. One As lies on a 4-fold site of Si, with 4 C at 1.82 to 1.94 Å. Those two atoms are 2.63 Å apart. Of the host's other atoms, these have drawn apart: C–Si from 1.88 to 2.76 Å.", "relaxation_energy_eV": {"HSE06": 0.71, "DD-r²SCAN": 0.73, "HISS": 0.74, "r²SCAN": 0.68}, "phonon_energy_meV": {"HSE06": 53, "DD-r²SCAN": 53, "HISS": 53, "r²SCAN": 52}, "Huang_Rhys_factor": {"HSE06": 13.0, "DD-r²SCAN": 13.0, "HISS": 13.0, "r²SCAN": 12.0}}], "electron_capture": {"reaction": "As_Si–N_i(+1) + e⁻ → As_Si–N_i(0)", "centre": "attractive", "energy_released_eV": {"HSE06": 1.44, "DD-r²SCAN": 1.58, "HISS": 1.58, "r²SCAN": 1.24}, "barrier_on_the_curves_eV": {"HSE06": "not found, as the level stops moving", "DD-r²SCAN": "not found, as the level stops moving", "HISS": "not found, as the level stops moving", "r²SCAN": "not found, as the level stops moving"}, "Marcus's_barrier_eV": {"HSE06": 0.12, "DD-r²SCAN": 0.15, "HISS": 0.13, "r²SCAN": 0.06}, "emitted_light_eV": {"HSE06": 0.73, "DD-r²SCAN": 0.85, "HISS": 0.84, "r²SCAN": 0.56}, "its_width_at_0_K_eV": {"HSE06": 0.31, "DD-r²SCAN": 0.31, "HISS": 0.32, "r²SCAN": 0.3}, "absorbed_light_that_frees_the_carrier_eV": {"HSE06": 2.37, "DD-r²SCAN": 2.58, "HISS": 2.63, "r²SCAN": 2.15}, "no_cross_section": "The curves give none."}, "hole_capture": {"reaction": "As_Si–N_i(0) + h⁺ → As_Si–N_i(+1)", "centre": "neutral", "energy_released_eV": {"HSE06": 1.7, "DD-r²SCAN": 1.92, "HISS": 2.1, "r²SCAN": 1.36}, "barrier_rests_on_an_extended_curve_in": "HSE06, DD-r²SCAN, HISS and r²SCAN", "barrier_on_the_curves_eV": {"r²SCAN": 0.09}, "Marcus's_barrier_eV": {"HSE06": 0.24, "DD-r²SCAN": 0.33, "HISS": 0.4, "r²SCAN": 0.1}, "emitted_light_eV": {"HSE06": 0.77, "DD-r²SCAN": 0.93, "HISS": 1.05, "r²SCAN": 0.45}, "its_width_at_0_K_eV": {"HSE06": 0.49, "DD-r²SCAN": 0.5, "HISS": 0.54}, "absorbed_light_that_frees_the_carrier_eV": {"HSE06": 2.41, "DD-r²SCAN": 2.65, "HISS": 2.84, "r²SCAN": 2.05}, "doubts_on_the_cross_section": "With the coupling at As_Si–N_i(0) instead, HSE06 gives 5.5e-18 cm².", "direct_multiphonon_cross_section_at_300_K_cm²": {"HSE06": 6.9e-17, "DD-r²SCAN": 1.7e-17, "HISS": 7.5e-18, "r²SCAN": 1.1e-15}, "its_range_among_the_hybrids_in_decades": 1.0, "in_HSE06": {"coupling_eV_per_u½Å": 0.024, "coupling_taken_at": "As_Si–N_i(+1)", "Sommerfeld_factor_at_300_K": 1.0, "coefficient_at_300_K_cm³_per_s": 6.3e-10, "cross_section_cm²": {"150 K": 6.2e-17, "450 K": 1e-16}, "its_activation_energy_near_300_K_eV": 0.02}}, "agreement_between_methods": {"the_level_lies": {"in the gap's upper half": "HSE06, DD-r²SCAN, HISS and r²SCAN"}, "the_electron's_capture_is": {"inverted": "HSE06, DD-r²SCAN, HISS and r²SCAN"}, "the_hole's_capture_is": {"inverted": "HSE06, DD-r²SCAN, HISS and r²SCAN"}, "range_of_λ_among_the_hybrids_as_percent_of_its_mean": 9}, "atoms_in_HSE06": {"orbital_that_takes_the_carrier": "By Löwdin's projections at x = 0.5 and one k-point, which can make like atoms differ, it has 59% on C1 (mostly p) and 8% on N1 (mostly p), and 5% on the half of the atoms that is furthest from the defect.", "bonds_and_near_distances_that_change_most_Å_from_+1_to_0": ["Si1–C1 2.485 → 2.054", "Si1–C5 1.841 → 1.918", "Si2–N1 1.723 → 1.665", "C1–N1 1.348 → 1.401", "Si4–C6 1.853 → 1.825", "Si3–C2 1.869 → 1.846"], "columns": "atom | place at x = 0, in Å from the defect's middle | move to x = 1, in Å | moments at x = 0 and 1, in μB | Bader charges likewise", "nearest_atoms": ["N1 | 0.83 0.84 -0.60 | 0.02 0.09 0.08 | 0.11 0.00 | -2.01 -2.02", "As1 | -0.83 -0.84 0.60 | 0.06 -0.01 -0.06 | 0.05 0.00 | 1.51 1.49", "C1 | 0.86 -0.26 0.17 | -0.01 -0.16 -0.33 | 0.50 0.00 | -0.64 -1.11", "Si1 | 0.83 0.37 -2.24 | 0.00 -0.08 0.15 | 0.04 0.00 | 2.95 2.96", "Si2 | 0.84 2.23 0.41 | 0.00 0.03 0.05 | 0.04 0.00 | 2.95 2.96", "C2 | -0.76 -2.58 -0.14 | -0.01 -0.04 0.01 | 0.02 0.00 | -2.36 -2.40", "C3 | -0.75 -0.72 2.50 | 0.01 0.01 -0.04 | 0.02 0.00 | -2.38 -2.41", "C4 | -2.25 0.22 -0.13 | 0.01 -0.01 0.00 | 0.00 0.00 | -2.33 -2.36", "C5 | 0.83 2.13 -2.79 | 0.00 -0.04 0.01 | 0.01 0.00 | -2.86 -2.85", "Si3 | -2.31 -3.41 0.50 | 0.00 -0.01 0.01 | 0.01 0.00 | 2.88 2.89", "C6 | 2.41 -2.53 -0.12 | 0.02 -0.04 0.01 | 0.03 0.00 | -2.86 -2.88", "Si4 | 3.94 -3.37 0.50 | 0.00 -0.01 0.00 | 0.01 0.00 | 2.88 2.89"]}, "curves_in_HSE06": {"columns": "x | Q in u½Å | the cell's energy in eV above its own minimum, of As_Si–N_i(+1) | of As_Si–N_i(0). Brackets mark a point that the curve leaves out, as one charge's electrons are changing their state there or before it, and a dash one that wasn't obtained.", "points": ["-1.42 | -2.82 | 2.596 | (3.197)", "-1.09 | -2.16 | 1.419 | (2.107)", "-0.76 | -1.52 | 0.643 | 1.410", "-0.42 | -0.83 | 0.171 | 0.962", "0.00 | 0.00 | 0.000 | 0.623", "0.25 | 0.50 | 0.051 | 0.430", "0.50 | 0.99 | 0.200 | 0.233", "0.75 | 1.49 | 0.458 | 0.070", "1.00 | 1.99 | 0.838 | 0.000", "1.37 | 2.72 | (1.622) | 0.218", "1.60 | 3.17 | (2.220) | 0.632", "1.85 | 3.68 | – | 1.434", "2.10 | 4.16 | – | 2.639"]}, "host_crystal": {"primitive_cell_Å": ["3.0779 0.0000 0.0000", "-1.5390 2.6655 0.0000", "0.0000 0.0000 10.0772"], "supercell_matrix": [[0, 4, 0], [2, -1, -1], [-5, -2, 0]], "nearest_image_Å": 12.3, "means_over_directions_in_r²SCAN": {"optical_permittivity": 6.64, "static_permittivity": 10.0, "mean_longitudinal_optical_phonon_meV": 121}, "masses_of_one_band_and_valley_in_HSE06": {"electron": {"density_of_states": 0.35, "harmonic_mean": 0.34}, "hole": {"density_of_states": 1.6, "harmonic_mean": 0.68}}}, "notes_on_the_results": {"notes_with_values_in_HSE06_unless_they_name_another_method": ["This As_Si–N_i(0) lies 0.05 eV above the lowest that was found at that charge, which lies on the hexagonal site of Si. The level between the two charges' lowest states, which needs a change of site, is at 1.65 eV from the valence band's edge.", "When the lowest As_Si–N_i(0) was given a hole, it relaxed to a state 0.21 eV above the lowest As_Si–N_i(+1), which lies on the quasi-cubic site of Si.", "In HSE06, DD-r²SCAN, HISS and r²SCAN the level stops moving along the line before it reaches the conduction band. An excited state, which an extended curve may follow, or other motions could still take it there, so this doesn't show that electrons are captured slowly."]}, "run_times": ["HSE06 relaxation and search for lower electronic states in our DFT code, 4 runs (161 atoms): 29 to 37 s each on one H100.", "HSE06 in our DFT code: both charges' relaxations, the points of both curves, and the searches for lower electronic states (161 atoms): 232 s on one H100.", "HSE06 relaxation of the perfect supercell, and band edges in the primitive cell, in our DFT code (160 atoms): 14 s on one H200.", "HSE06 electron–phonon couplings with the band edges in our DFT code (161 atoms): 131 s on one H100.", "DD-r²SCAN in our DFT code: both charges' relaxations, the points of both curves, and the searches for lower electronic states (161 atoms): 320 s on one H100.", "DD-r²SCAN relaxation of the perfect supercell, and band edges in the primitive cell, in our DFT code (160 atoms): 15 s on one H200.", "HISS in our DFT code: both charges' relaxations, the points of both curves, and the searches for lower electronic states (161 atoms): 266 s on one H100.", "HISS relaxation of the perfect supercell, and band edges in the primitive cell, in our DFT code (160 atoms): 38 s on one H200.", "r²SCAN in our DFT code: both charges' relaxations, the points of both curves, and the searches for lower electronic states (161 atoms): 1,058 s on 32 vCPUs (Intel Xeon 6975P-C).", "r²SCAN relaxation of the perfect supercell, and band edges in the primitive cell, in our DFT code (160 atoms): 17 s on 32 vCPUs (AMD EPYC)."]}